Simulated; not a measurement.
{"formula": "Na4AuSn", "space_group": "Fmmm", "property": "Mössbauer parameters", "of": {"nucleus": "197Au"}, "method": {"name": "r²SCAN", "program": "dft", "known_error": "Those of linear gold(I) were 11 to 38% too small, and those of square-planar gold(III) up to 1.9 mm/s off, most of all where the measured one is near zero."}, "notes": ["Spin–orbit coupling is left out, which can move the gradients at and beside Au and Sn. In our tests it moved some heavy elements' by next to nothing, and Bi's in Bi₂Se₃ by over half.", "The line was fitted to shifts from −1.47 to +2.45 mm/s, so one outside that range may be further off."], "structure": {"cell": {"a": 5.434, "b": 9.705, "c": 23.102}, "sites": [["Na", "8h", 0, 0.1641, 0], ["Na", "8i", 0, 0, 0.2956], ["Na", "16m", 0, 0.1679, 0.1356], ["Au", "8f", 0.25, 0.25, 0.25], ["Sn", "8i", 0, 0, 0.435]], "relaxed_in": "r²SCAN", "starting_structure": "a calculated one from the Alexandria database"}, "values": {"sites": {"Au": {"isomer_shift_mm_per_s": null, "quadrupole_splitting_mm_per_s": -3.88, "Vzz_1e21_V_per_m2": -36.5, "asymmetry": 0.13, "Vzz_axis": "along a (towards a neighbouring Au)"}}}, "ground_state": {"method": "r²SCAN", "program": "dft", "energy_above_hull_meV_per_atom": 17, "magnetic_order": "none"}, "notes_on_the_results": {"notes": ["The parameters are for atoms at rest. Velocities are for the γ ray of 77.3 keV. The splitting has the sign of eQVzz, for the ground level's tabulated quadrupole moment Q of +547 mb (Stone, IAEA, INDC(NDS)-0833, 2021).", "At Au the isomer shift comes out as +5.39 mm/s.", "At Au, a coarser mesh of k-points changes the quadrupole splitting by 0.29 mm/s.", "By Löwdin's projections in the DFT code, Au's d orbitals hold 9.84 electrons, and dxy + dx²−y² − (dxz + dyz)/2 − dz² is +0.08, with z along the axis of Vzz. These counts move charge from anions to cations, so they compare only between sites with like neighbours, and to about 0.03 electron. A positive imbalance makes Vzz more positive, but uneven p orbitals, which aren't counted, often outweigh it.", "The isomer shift is against a source in Pt, from the density at the nucleus by a straight line that is fitted to the measured shifts of 12 sites. It misses those by nearly a fifth of their range, so the shift isn't given as a value."]}, "run_times": {"this_property": ["r²SCAN single point with electric field gradients (12 atoms, 768 k-points): 2.1 min on 4 vCPUs (Intel Xeon).", "r²SCAN single point with electric field gradients on a coarser k-mesh as a check (12 atoms, 324 k-points): 80 s on 4 vCPUs (Intel Xeon).", "r²SCAN single point (12 atoms, 324 k-points): 15 s on 16 vCPUs (Intel Xeon).", "Together these used 18 vCPU-minutes."]}}